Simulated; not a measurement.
{"formula": "NiFe2O4", "space_group": "Imma", "property": "the optical frequencies, with the atoms that move in each", "method": {"name": "lattice dynamics at Γ, starting from the crystal as relaxed in r²SCAN+U (U = 2.4 eV on Ni and 2.5 eV on Fe)", "program": "our DFT code", "run_in": "r²SCAN+U", "as_run": ["Our DFT code calculated the vibrations at Γ from displacements in r²SCAN+U, for the relaxed crystal, in its magnetic order."], "in_general": "The harmonic frequencies at the zone centre of the primitive cell are calculated in the ground state's own method and magnetic order, for a metal or an insulator. They leave out the longitudinal shift, anharmonicity and the rest of the zone, so they can't show that a crystal is stable. Against 15 or more crystals' measurements, r²SCAN's and HSE06's highest frequency was typically 2 or 3% off, more if soft. Our DFT code gives the force constants, or VASP the forces on displaced atoms, from which our own scripts take them. The scripts impose the crystal's symmetry and the acoustic sum rule, and find the modes.", "caveats": ["The real crystal is a cubic inverse spinel, with Ni and Fe mixed on the octahedral sites. This is an ordered model of it, in Imma, whose a and b axes lie at 45° to the cube's."]}, "notes": ["Our DFT code calculated the vibrations at Γ from displacements in r²SCAN+U, for the relaxed crystal, in its magnetic order."], "values": {"lowest_optical_vibration_at_Γ_in_cm⁻¹": 149, "highest_vibration_at_Γ_without_the_longitudinal_shift_in_cm⁻¹": 701}, "structure": {"cell": {"a": 5.931, "b": 5.904, "c": 8.333}, "sites": [["Ni", "4a", 0, 0, 0], ["Fe", "4c", 0.25, 0.25, 0.25], ["Fe", "4e", 0, 0.25, 0.6211], ["O", "8h", 0, 0.0145, 0.2481], ["O", "8i", 0.2411, 0.25, 0.0095]], "relaxed_in": "r²SCAN+U (U = 2.4 eV on Ni and 2.5 eV on Fe)", "starting_structure": "a calculated one from the Materials Project"}, "notes_on_the_results": {"notes": ["Optical vibrations at Γ in cm⁻¹, each with the element that has the largest share of its kinetic energy: 149 (67% Fe), 151 (67% Fe), 159 (67% Ni), 173 (89% Fe), 184 (51% Ni), 198 (52% Fe), 208 (77% Fe), 214 (78% Fe), 219 (66% Ni), 220 (79% Fe), 228 (60% Ni), 315 (99% O), 324 (100% O), 332 (40% Ni), 332 (99% O), 337 (100% O), 339 (98% O), 347 (52% Ni), 348 (66% Fe), 351 (53% O), 367 (52% O), 371 (68% O), 379 (78% Fe), 384 (89% O), 395 (84% O), 405 (79% O), 469 (90% O), 472 (99% O), 477 (98% O), 482 (89% O), 489 (86% O), 543 (86% O), 558 (86% O), 565 (90% O), 571 (86% O), 580 (91% O), 604 (92% O), 680 (98% O), 701 (100% O). In a polar crystal these are the transverse frequencies.", "Each element's frequency in cm⁻¹, if one of its atoms moved in every primitive cell, all in step, with the other atoms held, as a root mean square over sites and directions: Ni 251, Fe 283 and O 457. The root mean square of all the frequencies at Γ, with the three acoustic ones as zero, is 389 cm⁻¹."]}, "run_times": {"this_calculation": ["Our DFT code, r²SCAN+U finite-difference Γ-point phonons with their ground state (14 atoms, 5×5×5 k-mesh, spin-polarised): 5.9 min on 16 vCPUs (Intel Xeon)."]}}